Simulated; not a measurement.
{"formula": "C6H8N2O2S", "space_group": "P-1", "property": "electric field gradients and quadrupole couplings", "method": {"name": "r²SCAN+rVV10", "program": "dft", "known_error": "In our tests on 74 crystals, 83 quadrupole couplings of various elements lay typically 10% from the measured ones, and within 25% four times in five, though small ones can be far off."}, "notes": ["The gradients are for atoms at rest. Vzz is the tensor's principal value of largest size. A coupling is the size of eQVzz/h, for the isotope's tabulated quadrupole moment Q (Stone, IAEA, INDC(NDS)-0833, 2021). A site's number counts its element's sites in the structure's order.", "Our tests had no ²H, and no ¹⁴N in a molecule. Where water or a CH₃, NH₃ or NH₄ group turns, a measured coupling is an average, and can be far smaller.", "The remaining notes are on the crystal's structure and ground state.", "In a crystal of molecules, the gap in r²SCAN+rVV10 was typically 35 to 45% narrower than by G₀W₀ in our tests."], "caution": "Some of these results are doubtful; see the notes after them.", "values": {"sites": {"C1": {"Vzz_1e21_V_per_m2": 4.05, "asymmetry": 0.19}, "C2": {"Vzz_1e21_V_per_m2": 3.94, "asymmetry": 0.15}, "C3": {"Vzz_1e21_V_per_m2": -1.94, "asymmetry": 0.97}, "C4": {"Vzz_1e21_V_per_m2": -0.79, "asymmetry": 0.81}, "C5": {"Vzz_1e21_V_per_m2": 4.05, "asymmetry": 0.17}, "C6": {"Vzz_1e21_V_per_m2": -0.91, "asymmetry": 0.83}, "C7": {"Vzz_1e21_V_per_m2": 0.63, "asymmetry": 0.98}, "C8": {"Vzz_1e21_V_per_m2": -1.89, "asymmetry": 0.98}, "C9": {"Vzz_1e21_V_per_m2": 1.98, "asymmetry": 0.97}, "C10": {"Vzz_1e21_V_per_m2": -1.89, "asymmetry": 0.98}, "C11": {"Vzz_1e21_V_per_m2": 0.66, "asymmetry": 0.83}, "C12": {"Vzz_1e21_V_per_m2": 3.98, "asymmetry": 0.2}, "H1": {"Vzz_1e21_V_per_m2": 2.74, "asymmetry": 0.08, "isotope": "2H", "quadrupole_coupling_size_MHz": 0.189, "highest_NQR_line_MHz": 0.146}, "H2": {"Vzz_1e21_V_per_m2": 2.61, "asymmetry": 0.05, "isotope": "2H", "quadrupole_coupling_size_MHz": 0.181, "highest_NQR_line_MHz": 0.138}, "H3": {"Vzz_1e21_V_per_m2": 2.6, "asymmetry": 0.06, "isotope": "2H", "quadrupole_coupling_size_MHz": 0.18, "highest_NQR_line_MHz": 0.137}, "H4": {"Vzz_1e21_V_per_m2": 2.71, "asymmetry": 0.01, "isotope": "2H", "quadrupole_coupling_size_MHz": 0.187, "highest_NQR_line_MHz": 0.141}, "H5": {"Vzz_1e21_V_per_m2": 2.7, "asymmetry": 0.08, "isotope": "2H", "quadrupole_coupling_size_MHz": 0.187, "highest_NQR_line_MHz": 0.144}, "H6": {"Vzz_1e21_V_per_m2": 2.73, "asymmetry": 0.03, "isotope": "2H", "quadrupole_coupling_size_MHz": 0.189, "highest_NQR_line_MHz": 0.143}, "H7": {"Vzz_1e21_V_per_m2": 2.75, "asymmetry": 0.06, "isotope": "2H", "quadrupole_coupling_size_MHz": 0.19, "highest_NQR_line_MHz": 0.146}, "H8": {"Vzz_1e21_V_per_m2": 2.73, "asymmetry": 0.02, "isotope": "2H", "quadrupole_coupling_size_MHz": 0.188, "highest_NQR_line_MHz": 0.142}, "H9": {"Vzz_1e21_V_per_m2": 2.6, "asymmetry": 0.07, "isotope": "2H", "quadrupole_coupling_size_MHz": 0.18, "highest_NQR_line_MHz": 0.138}, "H10": {"Vzz_1e21_V_per_m2": 2.76, "asymmetry": 0.01, "isotope": "2H", "quadrupole_coupling_size_MHz": 0.19, "highest_NQR_line_MHz": 0.143}, "H11": {"Vzz_1e21_V_per_m2": 2.73, "asymmetry": 0.02, "isotope": "2H", "quadrupole_coupling_size_MHz": 0.189, "highest_NQR_line_MHz": 0.143}, "H12": {"Vzz_1e21_V_per_m2": 2.79, "asymmetry": 0.01, "isotope": "2H", "quadrupole_coupling_size_MHz": 0.193, "highest_NQR_line_MHz": 0.145}, "H13": {"Vzz_1e21_V_per_m2": 2.62, "asymmetry": 0.07, "isotope": "2H", "quadrupole_coupling_size_MHz": 0.181, "highest_NQR_line_MHz": 0.139}, "H14": {"Vzz_1e21_V_per_m2": 2.78, "asymmetry": 0.03, "isotope": "2H", "quadrupole_coupling_size_MHz": 0.192, "highest_NQR_line_MHz": 0.145}, "H15": {"Vzz_1e21_V_per_m2": 2.74, "asymmetry": 0.02, "isotope": "2H", "quadrupole_coupling_size_MHz": 0.19, "highest_NQR_line_MHz": 0.143}, "H16": {"Vzz_1e21_V_per_m2": 2.62, "asymmetry": 0.06, "isotope": "2H", "quadrupole_coupling_size_MHz": 0.181, "highest_NQR_line_MHz": 0.138}, "O1": {"Vzz_1e21_V_per_m2": -11.7, "asymmetry": 0.59, "isotope": "17O", "quadrupole_coupling_size_MHz": 7.26, "highest_NQR_line_MHz": 2.06}, "O2": {"Vzz_1e21_V_per_m2": -12.3, "asymmetry": 0.47, "isotope": "17O", "quadrupole_coupling_size_MHz": 7.64, "highest_NQR_line_MHz": 2.2}, "O3": {"Vzz_1e21_V_per_m2": -12.2, "asymmetry": 0.53, "isotope": "17O", "quadrupole_coupling_size_MHz": 7.53, "highest_NQR_line_MHz": 2.15}, "O4": {"Vzz_1e21_V_per_m2": -12.1, "asymmetry": 0.54, "isotope": "17O", "quadrupole_coupling_size_MHz": 7.52, "highest_NQR_line_MHz": 2.14}, "N1": {"Vzz_1e21_V_per_m2": -11.4, "asymmetry": 0.55, "Vzz_axis": "at 77° to its shortest bond (to C)", "isotope": "14N", "quadrupole_coupling_size_MHz": 5.64, "highest_NQR_line_MHz": 5.0}, "N2": {"Vzz_1e21_V_per_m2": -11.2, "asymmetry": 0.57, "Vzz_axis": "at 77° to its shortest bond (to C)", "isotope": "14N", "quadrupole_coupling_size_MHz": 5.53, "highest_NQR_line_MHz": 4.94}, "N3": {"Vzz_1e21_V_per_m2": -11.3, "asymmetry": 0.56, "Vzz_axis": "at 78° to its shortest bond (to C)", "isotope": "14N", "quadrupole_coupling_size_MHz": 5.57, "highest_NQR_line_MHz": 4.96}, "N4": {"Vzz_1e21_V_per_m2": -11.2, "asymmetry": 0.56, "Vzz_axis": "at 76° to its shortest bond (to C)", "isotope": "14N", "quadrupole_coupling_size_MHz": 5.53, "highest_NQR_line_MHz": 4.92}, "S1": {"Vzz_1e21_V_per_m2": -17.2, "asymmetry": 0.86, "isotope": "33S", "quadrupole_coupling_size_MHz": 28.8, "highest_NQR_line_MHz": 16.1}, "S2": {"Vzz_1e21_V_per_m2": -17.1, "asymmetry": 0.87, "isotope": "33S", "quadrupole_coupling_size_MHz": 28.8, "highest_NQR_line_MHz": 16.1}}}, "structure": {"cell": {"a": 7.695, "b": 10.183, "c": 10.089, "alpha": 64.58, "beta": 79.95, "gamma": 90.11}, "sites": [["C", "2i", 0.0246, 0.3048, 0.0783], ["C", "2i", 0.1237, 0.0103, 0.2424], ["C", "2i", 0.1335, 0.0641, 0.8336], ["C", "2i", 0.1721, 0.2774, 0.1663], ["C", "2i", 0.2088, 0.4317, 0.4282], ["C", "2i", 0.2111, 0.5772, 0.294], ["C", "2i", 0.2598, 0.1411, 0.1743], ["C", "2i", 0.2647, 0.8189, 0.8877], ["C", "2i", 0.3313, 0.6476, 0.6319], ["C", "2i", 0.3642, 0.2088, 0.4705], ["C", "2i", 0.389, 0.6649, 0.253], ["C", "2i", 0.4595, 0.4206, 0.7759], ["H", "2i", 0.0547, 0.6106, 0.9116], ["H", "2i", 0.0689, 0.9833, 0.3597], ["H", "2i", 0.0753, 0.3329, 0.9601], ["H", "2i", 0.116, 0.2636, 0.2792], ["H", "2i", 0.0919, 0.3597, 0.45], ["H", "2i", 0.1025, 0.6365, 0.3195], ["H", "2i", 0.1778, 0.9142, 0.2352], ["H", "2i", 0.1879, 0.5588, 0.1992], ["H", "2i", 0.2144, 0.4458, 0.5292], ["H", "2i", 0.2687, 0.3727, 0.1131], ["H", "2i", 0.3256, 0.1576, 0.0622], ["H", "2i", 0.3609, 0.1182, 0.243], ["H", "2i", 0.3308, 0.3672, 0.7884], ["H", "2i", 0.3948, 0.7667, 0.1521], ["H", "2i", 0.4074, 0.6937, 0.3427], ["H", "2i", 0.4652, 0.4366, 0.8758], ["O", "2i", 0.1012, 0.1895, 0.8036], ["O", "2i", 0.1766, 0.6005, 0.6773], ["O", "2i", 0.2344, 0.1216, 0.5291], ["O", "2i", 0.3474, 0.7114, 0.9207], ["N", "2i", 0.0223, 0.957, 0.84], ["N", "2i", 0.0983, 0.8272, 0.8587], ["N", "2i", 0.3623, 0.3559, 0.3986], ["N", "2i", 0.4723, 0.5647, 0.6475], ["S", "2i", 0.3395, 0.9916, 0.8749], ["S", "2i", 0.4104, 0.8361, 0.5338]], "relaxed_in": "r²SCAN+rVV10", "starting_structure": "a measured one from the Crystallography Open Database"}, "ground_state": {"method": "r²SCAN+rVV10", "program": "dft", "energy_above_hull_meV_per_atom": 224, "magnetic_order": "none"}, "notes_on_the_results": {"notes": ["By Löwdin's projections, N1's p orbital along the axis of Vzz holds 1.60 electrons, and the two across it 1.11 each on average; N2's p orbital along the axis of Vzz holds 1.59 electrons, and the two across it 1.11 each on average; N3's p orbital along the axis of Vzz holds 1.60 electrons, and the two across it 1.11 each on average. These counts move charge from anions to cations, so they compare only between sites with like neighbours, and to about 0.03 electron. In our tests such counts followed large changes of a gradient, but not always those of about 10%.", "Where the asymmetry is near 1, Vzz's sign and axis say little.", "The remaining notes are on the crystal's structure and ground state.", "Its volume ends 8% smaller than in the measured structure from which it began. The calculation leaves out thermal and zero-point expansion.", "Another structure of this formula, a measured one (COD 2016151) in space group P-1 too, made of separate C₆H₈O₂N₂S molecules whose atoms are bonded differently, lies 59 meV per atom below the crystal."]}, "run_times": {"this_property": ["r²SCAN+rVV10 single point with electric field gradients (76 atoms, 60 k-points): 15 s on 16 vCPUs (AMD EPYC).", "r²SCAN+rVV10 single point (76 atoms, 60 k-points): 69 s on 16 vCPUs (Intel Xeon).", "Together these used 22 vCPU-minutes."]}}